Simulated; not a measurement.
{"material": "amorphous Mg₀.₆Sc₀.₄O₁.₂ on monolayer MoTe₂", "family": "amorphous insulators on monolayer channels", "design": {"channel": "MoTe2", "host": "Mg", "guest": "Sc", "share": 0.4, "nitrogen": 0}, "what": "one periodic stack of amorphous Mg₀.₆Sc₀.₄O₁.₂ and monolayer MoTe₂, with two interfaces", "formula": "Mg45Mo12Sc30H8O94Te24", "method": "A stack is periodic, with one perfect trigonal prismatic sheet of 12 formula units between the two faces of a film of the insulator. The film was melted and quenched alone by the learned potential PET-MAD, with every mass set to 25 u, and four hydrogens on each face, which extra anions balance (two H₂O in an oxide). Restraints kept it within 21 Å, the anions apart, and each hydrogen on an anion near its face. That potential, with D3's dispersion, laid the sheet on the film and set the stack's height. Then r²SCAN+rVV10 relaxed its atoms for up to about eight steps at Γ, and r²SCAN at one other k-point lined up the sheet and the film's middle by the potentials at their atoms. The insulator's edges are medians over 6 cells of the glass alone, which PET-MAD quenched and r²SCAN relaxed. They are from PBE0 with 1/ε∞ of exact exchange, in one snapshot of PET-MAD's zero-point and 300 K vibrations. The sheet is cut from the 2H crystal, as r²SCAN+rVV10 relaxes that. Its edges are the free sheet's in HSE06, each moved as spin–orbit coupling moves r²SCAN's. The code is our DFT code, but for the crystal, the spin–orbit shifts and the glass's ε∞, which are VASP's.", "check_against_measurements": {"summary": "This method failed its check, against 20 barriers for holes by photoemission on MoS₂ and WS₂ of one or more layers. A change of insulator was 1.31 eV off (root mean square), where 0.5 was allowed and predicting no change gives 1.28. The values were 1.0 eV off, and the worst, one each of TiO₂ and ZnO, 2.5 eV. Three changes of channel on silica were 0.95 eV off, against 0.57. Six conduction edges by internal photoemission were from 0.4 eV too low to 1.4 eV too high. These figures are from before hydrogen was tethered to the anions in the melt. The channel's gap, which the barrier for electrons subtracts, is unchecked, as are the density, the permittivity and the bonds.", "properties": {}}, "caveats": ["The barriers rest on the dipoles of the film's faces, which the potential and the assumed amount of hydrogen set, and the standard errors leave that out. The potential feels no long-range field, and nothing keeps a film unpolarised. So a stack's barriers are for the film's middle, between faces whose own can differ by 2 eV. An insulator that is grown on a sheet may meet it quite differently, and its screening of the sheet's gap isn't included.", "A stack has a gap if r²SCAN gives it over 0.3 eV at its one k-point. The others are averaged in, and the mean is unsound if they are the majority.", "By our own rule, a cell is partly crystallised if its cations' strongest Bragg peak is over half a perfect crystal's. Glassy ones have 0.15 to 0.4 of it, and some lie between.", "The hybrid's gaps of these glasses can miss those of real films by about 2 eV either way. Silica's is 9.9 eV against a measured 8.9 (Afanas'ev and Stesmans, 2000).", "The quick quench leaves defects in some films, such as molecules of water, or silicon with under four anions."], "this_stack": {"electron_barrier_ev": 2.831, "hole_barrier_ev": 1.666, "r2scan_gap_at_one_k_point_ev": 1.499}, "mean_of_all_stacks": {"electron_barrier_ev": 2.677, "hole_barrier_ev": 1.82, "percent_with_a_gap": 100.0}, "partly_crystallised": false, "strongest_bragg_peak_of_the_cations": 0.272, "closest_pair_across_without_hydrogen": {"atoms": "Te–O", "angstrom": 2.98}, "hydrogens_on_no_anion": 0, "oxygens_with_two_or_more_hydrogens": 0, "quench_ps": 14.7, "structure_from_learned_potential": {"lattice_angstrom": [[12.271, 0.0, 0.0], [-6.135, 10.627, 0.0], [0.0, 0.0, 24.532]], "sites_fractional": [["Mo", 0.1732, 0.7112, 0.07], ["Te", 0.8387, 0.3764, 0.9965], ["Te", 0.8411, 0.3758, 0.1406], ["Mo", 0.3408, 0.0474, 0.0709], ["Te", 0.0078, 0.7116, 0.9964], ["Te", 0.0069, 0.7155, 0.1411], ["Mo", 0.1725, 0.2112, 0.0675], ["Te", 0.8386, 0.8755, 0.9946], ["Te", 0.8391, 0.8779, 0.1422], ["Mo", 0.3404, 0.5443, 0.0685], ["Te", 0.0055, 0.2103, 0.9941], ["Te", 0.0042, 0.207, 0.1397], ["Mo", 0.5084, 0.8776, 0.0705], ["Te", 0.1749, 0.5463, 0.9953], ["Te", 0.1742, 0.5445, 0.1415], ["Mo", 0.5085, 0.3778, 0.0695], ["Te", 0.1727, 0.0434, 0.9963], ["Te", 0.1723, 0.047, 0.1417], ["Mo", 0.674, 0.7095, 0.0691], ["Te", 0.342, 0.3776, 0.9952], ["Te", 0.338, 0.3756, 0.1408], ["Mo", 0.8375, 0.0419, 0.0677], ["Te", 0.5075, 0.7114, 0.9963], ["Te", 0.5072, 0.7089, 0.1425], ["Mo", 0.672, 0.2081, 0.0702], ["Te", 0.3405, 0.8808, 0.9994], ["Te", 0.3409, 0.878, 0.1435], ["Mo", 0.8396, 0.5451, 0.0692], ["Te", 0.5081, 0.2108, 0.9973], ["Te", 0.5081, 0.2119, 0.1438], ["Mo", 0.0052, 0.8793, 0.0686], ["Te", 0.6737, 0.5432, 0.9952], ["Te", 0.6741, 0.5437, 0.1434], ["Mo", 0.0085, 0.3776, 0.0678], ["Te", 0.6708, 0.0433, 0.9955], ["Te", 0.6749, 0.043, 0.1435], ["O", 0.0845, 0.3614, 0.2564], ["O", 0.1801, 0.7438, 0.3017], ["Mg", 0.9973, 0.9104, 0.6587], ["O", 0.5485, 0.2659, 0.666], ["Mg", 0.1675, 0.9996, 0.7545], ["Sc", 0.6901, 0.9628, 0.7357], ["O", 0.1334, 0.7224, 0.8113], ["Mg", 0.1572, 0.1539, 0.6354], ["O", 0.256, 0.5056, 0.5438], ["Sc", 0.2335, 0.3624, 0.4882], ["O", 0.2789, 0.3465, 0.8427], ["Mg", 0.6944, 0.1166, 0.4034], ["Sc", 0.986, 0.1584, 0.7268], ["O", 0.3093, 0.798, 0.656], ["O", 0.479, 0.4532, 0.5929], ["O", 0.9107, 0.1598, 0.5269], ["Mg", 0.1172, 0.3409, 0.8318], ["Sc", 0.7088, 0.7785, 0.8401], ["O", 0.7824, 0.7062, 0.4323], ["O", 0.0277, 0.2421, 0.6521], ["O", 0.3026, 0.5289, 0.6523], ["O", 0.0766, 0.9354, 0.2768], ["Mg", 0.6216, 0.3638, 0.4098], ["O", 0.1135, 0.9615, 0.5102], ["O", 0.1727, 0.709, 0.5422], ["Sc", 0.1038, 0.5346, 0.2961], ["O", 0.064, 0.478, 0.6001], ["O", 0.4448, 0.3126, 0.4382], ["Sc", 0.8167, 0.4764, 0.3116], ["O", 0.342, 0.3017, 0.6825], ["Mg", 0.2867, 0.2254, 0.3982], ["O", 0.3657, 0.786, 0.8862], ["Mg", 0.9067, 0.4056, 0.6427], ["Mg", 0.3976, 0.0419, 0.4106], ["Mg", 0.7839, 0.7551, 0.508], ["Sc", 0.8726, 0.1197, 0.61], ["Sc", 0.6385, 0.1712, 0.645], ["Sc", 0.7046, 0.4172, 0.7048], ["O", 0.3089, 0.6806, 0.7618], ["O", 0.5847, 0.0209, 0.6918], ["O", 0.0275, 0.1604, 0.8463], ["O", 0.2699, 0.5431, 0.3129], ["O", 0.7384, 0.8206, 0.332], ["O", 0.6432, 0.3437, 0.2827], ["O", 0.7968, 0.2452, 0.5976], ["Sc", 0.5798, 0.1666, 0.3058], ["Mg", 0.4598, 0.6508, 0.3057], ["O", 0.1032, 0.4887, 0.8337], ["Sc", 0.1639, 0.3897, 0.6082], ["Mg", 0.4782, 0.0091, 0.7558], ["Mg", 0.0263, 0.7434, 0.2773], ["O", 0.1813, 0.2543, 0.5621], ["O", 0.8644, 0.0467, 0.2718], ["O", 0.4911, 0.0287, 0.5951], ["O", 0.3026, 0.177, 0.7831], ["O", 0.6297, 0.5337, 0.7035], ["Mg", 0.7414, 0.2471, 0.7787], ["O", 0.5672, 0.18, 0.3867], ["O", 0.8139, 0.4573, 0.3931], ["O", 0.3293, 0.2525, 0.3113], ["O", 0.0558, 0.7581, 0.4298], ["O", 0.5628, 0.4311, 0.8414], ["Mg", 0.738, 0.6644, 0.3542], ["O", 0.7237, 0.9321, 0.8718], ["O", 0.0626, 0.5886, 0.7144], ["O", 0.8335, 0.5244, 0.6473], ["Mg", 0.6877, 0.9375, 0.2963], ["O", 0.3127, 0.9786, 0.7245], ["Sc", 0.1878, 0.1495, 0.8525], ["O", 0.7755, 0.2947, 0.6986], ["Mg", 0.7686, 0.6203, 0.6033], ["O", 0.6906, 0.8048, 0.7628], ["O", 0.1287, 0.3321, 0.7506], ["Mg", 0.5381, 0.8531, 0.8614], ["Mg", 0.275, 0.9421, 0.642], ["Sc", 0.7363, 0.008, 0.5034], ["Sc", 0.4566, 0.4905, 0.6765], ["O", 0.3481, 0.1596, 0.8922], ["O", 0.8288, 0.7609, 0.6594], ["O", 0.8812, 0.6798, 0.5363], ["O", 0.0888, 0.8258, 0.627], ["O", 0.4564, 0.5049, 0.2676], ["Mg", 0.2383, 0.6463, 0.6084], ["Sc", 0.027, 0.0739, 0.5238], ["O", 0.693, 0.9615, 0.5829], ["O", 0.9284, 0.4521, 0.486], ["O", 0.4648, 0.6492, 0.3852], ["Mg", 0.4127, 0.1821, 0.722], ["Sc", 0.993, 0.5328, 0.7941], ["Sc", 0.722, 0.8364, 0.6289], ["O", 0.5994, 0.4895, 0.3606], ["O", 0.4361, 0.5039, 0.488], ["O", 0.4013, 0.514, 0.7529], ["O", 0.4009, 0.0437, 0.2816], ["Sc", 0.3374, 0.8111, 0.5095], ["Mg", 0.0096, 0.1557, 0.4064], ["Mg", 0.8393, 0.2822, 0.5203], ["O", 0.5338, 0.9012, 0.787], ["Mg", 0.9828, 0.6806, 0.6743], ["Mg", 0.0625, 0.7897, 0.548], ["O", 0.0762, 0.2218, 0.3356], ["O", 0.5217, 0.681, 0.8446], ["Mg", 0.2604, 0.0692, 0.3059], ["O", 0.6547, 0.9357, 0.4269], ["O", 0.8102, 0.6988, 0.8104], ["O", 0.0345, 0.8082, 0.7362], ["O", 0.0819, 0.0653, 0.7075], ["O", 0.1018, 0.9621, 0.8316], ["Sc", 0.9544, 0.4047, 0.4073], ["Mg", 0.4844, 0.8134, 0.4006], ["O", 0.8496, 0.9327, 0.4897], ["O", 0.425, 0.7541, 0.5639], ["Mg", 0.4682, 0.2507, 0.8319], ["Mg", 0.1012, 0.5246, 0.5169], ["Mg", 0.2913, 0.0738, 0.5342], ["Mg", 0.7834, 0.8716, 0.411], ["Mg", 0.2356, 0.5129, 0.7288], ["O", 0.3137, 0.7128, 0.4436], ["Mg", 0.9202, 0.9446, 0.31], ["O", 0.9806, 0.018, 0.5997], ["O", 0.9249, 0.3875, 0.319], ["O", 0.8837, 0.2113, 0.3979], ["O", 0.6835, 0.4558, 0.4835], ["Mg", 0.4224, 0.2665, 0.6156], ["Mg", 0.4786, 0.5007, 0.4093], ["Mg", 0.2452, 0.6598, 0.8372], ["O", 0.4638, 0.2258, 0.5432], ["Sc", 0.2148, 0.7618, 0.7321], ["O", 0.8243, 0.0064, 0.6777], ["Sc", 0.4954, 0.8803, 0.629], ["O", 0.1082, 0.562, 0.3772], ["O", 0.5018, 0.8232, 0.2894], ["Mg", 0.741, 0.5193, 0.8336], ["O", 0.697, 0.1027, 0.3172], ["Mg", 0.7541, 0.7009, 0.7319], ["Mg", 0.4484, 0.4966, 0.8328], ["Sc", 0.4524, 0.5956, 0.5568], ["Sc", 0.0058, 0.7832, 0.8171], ["O", 0.8232, 0.1237, 0.7699], ["O", 0.1437, 0.18, 0.4559], ["O", 0.9778, 0.5682, 0.2486], ["O", 0.9163, 0.5914, 0.8639], ["Sc", 0.2659, 0.5485, 0.3993], ["Mg", 0.4878, 0.7156, 0.7598], ["O", 0.5462, 0.1857, 0.779], ["O", 0.9646, 0.9766, 0.3878], ["O", 0.8001, 0.4452, 0.7783], ["O", 0.2439, 0.043, 0.3866], ["Mg", 0.5331, 0.1162, 0.5244], ["Mg", 0.5096, 0.3878, 0.2982], ["O", 0.3801, 0.8903, 0.3742], ["Mg", 0.8471, 0.1045, 0.849], ["O", 0.2729, 0.0909, 0.6144], ["O", 0.8026, 0.2402, 0.8544], ["O", 0.8636, 0.6567, 0.31], ["Sc", 0.2361, 0.3552, 0.3087], ["O", 0.124, 0.4206, 0.4535], ["O", 0.6608, 0.6993, 0.5684], ["O", 0.2938, 0.3955, 0.3908], ["Sc", 0.0807, 0.9296, 0.428], ["Sc", 0.5158, 0.3921, 0.511], ["Sc", 0.8591, 0.5866, 0.4605], ["Sc", 0.3664, 0.8678, 0.2949], ["Mg", 0.1902, 0.7458, 0.3912], ["O", 0.5665, 0.7819, 0.6727], ["O", 0.3737, 0.9897, 0.4886], ["Mg", 0.2829, 0.319, 0.7571], ["Sc", 0.9135, 0.2105, 0.3072], ["O", 0.6852, 0.1435, 0.487], ["H", 0.4481, 0.5069, 0.2287], ["H", 0.9423, 0.5166, 0.2167], ["H", 0.0792, 0.9618, 0.2393], ["H", 0.0826, 0.3562, 0.2173], ["H", 0.3343, 0.8403, 0.8968], ["H", 0.9568, 0.5882, 0.8969], ["H", 0.3327, 0.0773, 0.9018], ["H", 0.7962, 0.2818, 0.8863]]}, "structure_after_r2scan": {"lattice_angstrom": [[12.271, 0.0, 0.0], [-6.135, 10.627, 0.0], [0.0, 0.0, 24.532]], "sites_fractional": [["Mo", 0.158, 0.7467, 0.0647], ["Te", 0.8222, 0.4125, 0.992], ["Te", 0.8249, 0.4134, 0.1354], ["Mo", 0.3263, 0.0869, 0.0655], ["Te", 0.9931, 0.7509, 0.9916], ["Te", 0.9924, 0.7495, 0.1376], ["Mo", 0.1572, 0.2477, 0.0629], ["Te", 0.8278, 0.9139, 0.9906], ["Te", 0.8246, 0.9148, 0.1384], ["Mo", 0.3257, 0.5836, 0.0624], ["Te", 0.99, 0.2475, 0.9896], ["Te", 0.988, 0.2453, 0.1344], ["Mo", 0.4944, 0.9157, 0.0652], ["Te", 0.1589, 0.5835, 0.9892], ["Te", 0.1615, 0.5813, 0.137], ["Mo", 0.4969, 0.4172, 0.0639], ["Te", 0.1582, 0.0818, 0.9914], ["Te", 0.1591, 0.0857, 0.1384], ["Mo", 0.6613, 0.7469, 0.0643], ["Te", 0.328, 0.416, 0.9899], ["Te", 0.3254, 0.4159, 0.1347], ["Mo", 0.8212, 0.0784, 0.0632], ["Te", 0.4965, 0.7507, 0.9915], ["Te", 0.4925, 0.7461, 0.1373], ["Mo", 0.6555, 0.2435, 0.0654], ["Te", 0.326, 0.9187, 0.9941], ["Te", 0.3253, 0.9154, 0.1378], ["Mo", 0.8246, 0.5833, 0.0641], ["Te", 0.4942, 0.2495, 0.9912], ["Te", 0.4931, 0.2508, 0.1393], ["Mo", 0.9935, 0.9175, 0.0654], ["Te", 0.6608, 0.5828, 0.9892], ["Te", 0.6606, 0.5822, 0.1386], ["Mo", 0.9945, 0.4166, 0.0629], ["Te", 0.6557, 0.0798, 0.99], ["Te", 0.6585, 0.0793, 0.1394], ["O", 0.1012, 0.3653, 0.2556], ["O", 0.1906, 0.7418, 0.3027], ["Mg", 0.9897, 0.8996, 0.6604], ["O", 0.5505, 0.2568, 0.6681], ["Mg", 0.1641, 0.9871, 0.7579], ["Sc", 0.6894, 0.9488, 0.7365], ["O", 0.128, 0.713, 0.8074], ["Mg", 0.1606, 0.1433, 0.6371], ["O", 0.2603, 0.4985, 0.5454], ["Sc", 0.2394, 0.3571, 0.4891], ["O", 0.2756, 0.3318, 0.8456], ["Mg", 0.7019, 0.113, 0.404], ["Sc", 0.984, 0.1448, 0.7268], ["O", 0.3124, 0.7879, 0.656], ["O", 0.4889, 0.4484, 0.596], ["O", 0.9183, 0.1555, 0.5284], ["Mg", 0.1132, 0.3286, 0.8346], ["Sc", 0.7009, 0.7679, 0.8433], ["O", 0.7911, 0.7042, 0.4318], ["O", 0.032, 0.232, 0.6533], ["O", 0.3058, 0.5164, 0.6544], ["O", 0.0869, 0.9334, 0.2764], ["Mg", 0.6291, 0.3605, 0.4106], ["O", 0.1208, 0.9551, 0.5118], ["O", 0.1761, 0.7036, 0.5442], ["Sc", 0.1134, 0.5339, 0.2961], ["O", 0.0663, 0.4675, 0.6005], ["O", 0.4523, 0.3077, 0.439], ["Sc", 0.8246, 0.4731, 0.3121], ["O", 0.3454, 0.2913, 0.6849], ["Mg", 0.2944, 0.2208, 0.3991], ["O", 0.3557, 0.7842, 0.8859], ["Mg", 0.9098, 0.3993, 0.644], ["Mg", 0.4054, 0.0373, 0.4119], ["Mg", 0.7905, 0.7519, 0.5075], ["Sc", 0.8759, 0.1106, 0.6107], ["Sc", 0.6422, 0.1637, 0.6467], ["Sc", 0.7041, 0.409, 0.7058], ["O", 0.3053, 0.6625, 0.763], ["O", 0.5861, 0.0119, 0.6932], ["O", 0.0239, 0.1491, 0.8547], ["O", 0.2789, 0.5424, 0.3146], ["O", 0.7467, 0.818, 0.3313], ["O", 0.6513, 0.3403, 0.2831], ["O", 0.8008, 0.237, 0.5992], ["Sc", 0.5882, 0.1636, 0.3069], ["Mg", 0.4685, 0.6487, 0.3067], ["O", 0.0979, 0.4777, 0.8347], ["Sc", 0.1672, 0.38, 0.609], ["Mg", 0.4753, 0.9955, 0.7562], ["Mg", 0.0367, 0.743, 0.2793], ["O", 0.1891, 0.2472, 0.5633], ["O", 0.8727, 0.0454, 0.2712], ["O", 0.4981, 0.022, 0.5956], ["O", 0.2991, 0.1624, 0.7848], ["O", 0.6349, 0.5282, 0.7104], ["Mg", 0.7384, 0.2358, 0.7793], ["O", 0.5742, 0.1763, 0.3873], ["O", 0.8208, 0.4532, 0.3933], ["O", 0.3363, 0.2483, 0.312], ["O", 0.0617, 0.7542, 0.4286], ["O", 0.5566, 0.4114, 0.8472], ["Mg", 0.7451, 0.6607, 0.3541], ["O", 0.7132, 0.923, 0.875], ["O", 0.0572, 0.5777, 0.7132], ["O", 0.8292, 0.5128, 0.6463], ["Mg", 0.6952, 0.9346, 0.2963], ["O", 0.303, 0.9578, 0.7273], ["Sc", 0.1822, 0.1358, 0.8556], ["O", 0.7786, 0.2869, 0.7007], ["Mg", 0.7671, 0.6091, 0.6008], ["O", 0.6941, 0.7937, 0.7652], ["O", 0.1267, 0.3161, 0.7538], ["Mg", 0.5284, 0.842, 0.862], ["Mg", 0.2728, 0.9305, 0.6443], ["Sc", 0.7455, 0.0044, 0.5038], ["Sc", 0.4626, 0.4807, 0.6798], ["O", 0.3397, 0.1291, 0.892], ["O", 0.8228, 0.7481, 0.6564], ["O", 0.8869, 0.6762, 0.5364], ["O", 0.0878, 0.8165, 0.6332], ["O", 0.4617, 0.4999, 0.268], ["Mg", 0.244, 0.636, 0.6081], ["Sc", 0.0349, 0.0694, 0.525], ["O", 0.6983, 0.954, 0.5827], ["O", 0.9339, 0.4478, 0.4862], ["O", 0.473, 0.6462, 0.3864], ["Mg", 0.4097, 0.1712, 0.7227], ["Sc", 0.9889, 0.5222, 0.7924], ["Sc", 0.7197, 0.8242, 0.6287], ["O", 0.6063, 0.4858, 0.361], ["O", 0.4398, 0.4953, 0.4897], ["O", 0.401, 0.4995, 0.7556], ["O", 0.4104, 0.0403, 0.2818], ["Sc", 0.341, 0.8054, 0.5116], ["Mg", 0.0176, 0.1528, 0.4066], ["Mg", 0.8462, 0.2778, 0.5221], ["O", 0.5289, 0.8851, 0.7865], ["Mg", 0.9733, 0.668, 0.6764], ["Mg", 0.0658, 0.7847, 0.5525], ["O", 0.0832, 0.2231, 0.3362], ["O", 0.5136, 0.6681, 0.8471], ["Mg", 0.2698, 0.0655, 0.3069], ["O", 0.6639, 0.9323, 0.4274], ["O", 0.8008, 0.6851, 0.8242], ["O", 0.9792, 0.7753, 0.741], ["O", 0.0815, 0.0521, 0.7094], ["O", 0.0972, 0.948, 0.8339], ["Sc", 0.9621, 0.4013, 0.4078], ["Mg", 0.492, 0.8088, 0.4044], ["O", 0.8602, 0.9306, 0.4892], ["O", 0.4281, 0.7455, 0.5651], ["Mg", 0.4626, 0.2317, 0.8338], ["Mg", 0.1053, 0.5182, 0.518], ["Mg", 0.2985, 0.0673, 0.5357], ["Mg", 0.7927, 0.8692, 0.4104], ["Mg", 0.2376, 0.4953, 0.7306], ["O", 0.3197, 0.7085, 0.4454], ["Mg", 0.9286, 0.9429, 0.3094], ["O", 0.9855, 0.0111, 0.6006], ["O", 0.9337, 0.3864, 0.3176], ["O", 0.8911, 0.2085, 0.3976], ["O", 0.6905, 0.4542, 0.4844], ["Mg", 0.4267, 0.2593, 0.6168], ["Mg", 0.486, 0.4963, 0.4107], ["Mg", 0.2387, 0.6501, 0.8376], ["O", 0.4704, 0.2198, 0.5447], ["Sc", 0.2179, 0.744, 0.7303], ["O", 0.8255, 0.9946, 0.6783], ["Sc", 0.4987, 0.8732, 0.6297], ["O", 0.1153, 0.5583, 0.3777], ["O", 0.5103, 0.8194, 0.2858], ["Mg", 0.7354, 0.504, 0.8379], ["O", 0.7055, 0.0998, 0.3177], ["Mg", 0.776, 0.7008, 0.7362], ["Mg", 0.4461, 0.4823, 0.8357], ["Sc", 0.4579, 0.5884, 0.5584], ["Sc", 0.9949, 0.7666, 0.8221], ["O", 0.8234, 0.1086, 0.7716], ["O", 0.1506, 0.1745, 0.4565], ["O", 0.9949, 0.5749, 0.2461], ["O", 0.9177, 0.5775, 0.866], ["Sc", 0.273, 0.5449, 0.4006], ["Mg", 0.4871, 0.7017, 0.7608], ["O", 0.5425, 0.1712, 0.7797], ["O", 0.9738, 0.975, 0.3867], ["O", 0.7968, 0.4374, 0.7798], ["O", 0.2511, 0.0372, 0.3874], ["Mg", 0.5411, 0.1113, 0.5255], ["Mg", 0.5171, 0.3841, 0.2987], ["O", 0.3925, 0.8875, 0.3752], ["Mg", 0.8431, 0.0933, 0.8512], ["O", 0.2787, 0.0821, 0.6164], ["O", 0.8045, 0.2338, 0.8542], ["O", 0.8718, 0.653, 0.3101], ["Sc", 0.2454, 0.3539, 0.3099], ["O", 0.1294, 0.4158, 0.4541], ["O", 0.6613, 0.6927, 0.5657], ["O", 0.3013, 0.3917, 0.392], ["Sc", 0.0863, 0.9252, 0.4291], ["Sc", 0.5221, 0.3858, 0.512], ["Sc", 0.867, 0.5832, 0.4611], ["Sc", 0.3771, 0.8653, 0.2962], ["Mg", 0.1979, 0.7419, 0.3918], ["O", 0.5671, 0.773, 0.6744], ["O", 0.381, 0.9842, 0.4897], ["Mg", 0.2818, 0.3051, 0.7595], ["Sc", 0.921, 0.2091, 0.3075], ["O", 0.6933, 0.1395, 0.4874], ["H", 0.4458, 0.4988, 0.2295], ["H", 0.9453, 0.5221, 0.2164], ["H", 0.0889, 0.9594, 0.239], ["H", 0.0958, 0.3542, 0.2168], ["H", 0.325, 0.8417, 0.8914], ["H", 0.9632, 0.563, 0.8944], ["H", 0.3113, 0.0404, 0.8931], ["H", 0.8066, 0.285, 0.8841]]}, "definitions": "The barrier for holes is the channel's valence edge less the insulator's, and that for electrons is the insulator's conduction edge less the channel's. By our own rule, the glass's valence edge passes over one filled level for every 20 anions, which in oxides usually puts it 0.2 to 0.7 eV under the highest, and with nitrogen can put it further. Its conduction edge passes over up to as many empty levels that are spread over fewer than ten atoms.", "run_times": ["r²SCAN and HSE06 on the channel in our DFT code, 2 runs (3 to 12 atoms): 17 to 235 s each on 16 vCPUs (AMD EPYC, Intel Xeon).", "melt, quench and vibrations of the glass with PET-MAD, 6 runs (121 atoms): 1,260 to 1,463 s each on 4 vCPUs (Intel Xeon).", "r²SCAN relaxation of the glass in our DFT code, 6 runs (121 atoms): 121 to 938 s each on 16 vCPUs (AMD EPYC).", "levels of the glass in our DFT code, once with HSE06 and twice with dielectric-dependent PBE0, 6 runs (121 atoms): 305 to 726 s each on 16 vCPUs (AMD EPYC, Intel Xeon).", "melt and quench of the film with PET-MAD, 16 runs (177 atoms): 2,925 to 3,679 s each on 4 vCPUs (AMD EPYC).", "relaxation of the sheet on the film with PET-MAD and D3, 16 runs (213 atoms): 441 to 1,087 s each on 4 vCPUs (AMD EPYC, Intel Xeon).", "r²SCAN+rVV10 relaxation of the stack in our DFT code, 16 runs (213 atoms): 95 to 365 s each on 16 vCPUs (AMD EPYC, Intel Xeon)."]}